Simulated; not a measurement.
{"formula": "CaIn6Ga2", "space_group": "C2/m", "property": "relaxed structure and formation energy", "method": {"name": "r²SCAN", "program": "dft", "known_error": "On alloys and other crystals with few anions or none in our tests, it missed measured formation enthalpies by 0.05 eV per atom and volumes by 1.5% on average. Its competing phases and elements may have used any of our builds. Put on one zero, their energies agreed within 0.13 meV per atom in nine of ten, but about one magnetic run in fifty ended in another state."}, "notes": ["DFT took every step of the relaxation. No distortion of lower symmetry was looked for, except any that an order of spins or orbitals brings, so the crystal may be unstable against one.", "The hull is built from a list of measured and predicted phases of these elements, in the same method. Most of those were relaxed by a learned potential and then loosely by DFT, which in a few left the potential's cell as it was.", "The states at the Fermi level are averaged over about 0.1 eV.", "A label such as In1 counts that element's sites, in the structure's order.", "The formation energy is relative to fcc Ca, tetragonal In and α-Ga.", "Our list of phases has no other structure of this formula, so none was compared."], "caution": "Some of these results are doubtful; see the notes after them.", "values": {"formation_energy_eV_per_atom": -0.132, "energy_above_hull_meV_per_atom": 95, "cohesive_energy_eV_per_atom": 2.59, "band_gap_eV": 0.0, "states_at_fermi_level_per_eV_per_atom": 0.37, "unenhanced_sommerfeld_coefficient_mJ_per_K2_per_mol_of_atoms": 0.87, "density_g_per_cm3": 6.46, "volume_Å3_per_atom": 24.81, "magnetic_order": "none", "dimensions_of_bonding": 3, "is_polar": false, "nearest_neighbours_Å": {"In–Ga": 2.82, "In–In": 3.08, "Ca–Ga": 3.16}, "neighbours": {"Ca": "4 Ga at 3.16 Å and 8 In (4 at 3.30, 2 at 3.31 and 2 at 3.35 Å) [distorted cuboctahedron]", "In1": "8 In at 3.21 to 3.49 Å, 3 Ga (2 at 3.28 and 1 at 3.50 Å) and 1 Ca at 3.31 Å", "In2": "4 Ga (2 at 2.87, 1 at 3.23 and 1 at 3.24 Å, the nearest two 105° apart), 2 In at 3.26 Å and 3 Ca (2 at 3.30 and 1 at 3.35 Å)", "In3": "1 Ga at 2.82 Å and 8 In at 3.08 to 3.29 Å", "Ga": "8 In (3 at 2.82 to 2.87 and 5 at 3.23 to 3.50 Å) and 2 Ca at 3.16 Å"}, "lowest_mixture_of_other_formulas": [{"formula": "In", "space_group": "Cmce", "share_of_atoms": 0.556, "formation_energy_eV_per_atom": -0.019, "lies_below_the_elements_reference": true, "structure_is_by_analogy": true}, {"formula": "CaGa4", "space_group": "I4/mmm", "share_of_atoms": 0.278, "formation_energy_eV_per_atom": -0.422, "structure_is_from": "the Materials Project"}, {"formula": "CaIn2", "space_group": "P6_3/mmc", "share_of_atoms": 0.167, "formation_energy_eV_per_atom": -0.594, "structure_is_from": "the Materials Project"}], "energy_above_that_mixture_meV_per_atom": 95}, "structure": {"cell": {"a": 9.87, "b": 4.564, "c": 9.914, "beta": 89.98}, "sites": [["Ca", "2a", 0, 0, 0], ["In", "4i", -0.0487, 0, 0.3308], ["In", "4i", 0.3065, 0, 0.1447], ["In", "4i", 0.3471, 0, 0.5399], ["Ga", "4i", 0.3677, 0, 0.8238]], "relaxed_in": "r²SCAN", "before_relaxation": {"source": "a calculated one from the Alexandria database", "space_group": "C2/m", "cell": {"a": 9.108, "b": 5.268, "c": 9.545, "beta": 90.74}, "sites": [["Ca", "2a", 0, 0, 0], ["In", "4i", 0.0001, 0, 0.3385], ["In", "4i", 0.3335, 0, 0.176], ["In", "4i", 0.3334, 0, 0.5224], ["Ga", "4i", 0.3333, 0, 0.8364]]}}, "notes_on_the_results": {"notes": ["The crystal's relaxation moved far from the starting structure.", "Started from a learned potential's guess instead, DFT relaxes the crystal into another form, which isn't clearly lower.", "No moments survive from a start with parallel spins."]}, "run_times": {"relaxation_and_ground_state": ["The learned potential PET-MAD, first guess at the structure, which DFT may not use (9 atoms): 12 s on 4 vCPUs (AMD EPYC).", "r²SCAN single point, 4 runs (9 atoms): from 11 s (50 k-points, spin-polarised) to 12 s (144 k-points, light settings) on 4 vCPUs (AMD EPYC), summing to 46 s.", "r²SCAN single point, 3 runs (9 atoms): from 7 s (144 k-points, spin-polarised, light settings) to 15 s (432 k-points) on 16 vCPUs (AMD EPYC), summing to 30 s.", "r²SCAN relaxation, 8 runs (9 atoms): from 8 s (192 k-points, 2 steps) to 31 s (180 k-points, 17 steps) on 16 vCPUs (AMD EPYC), summing to 2.4 min.", "r²SCAN relaxation (9 atoms, 60 k-points, 9 steps): 26 s on 4 vCPUs (AMD EPYC).", "r²SCAN single point with band energies (9 atoms, 192 k-points, bands at 282 k-points): 17 s on 16 vCPUs (AMD EPYC).", "Together these used 57 vCPU-minutes."]}}